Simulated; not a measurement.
{"formula": "Y12Ni6Au", "space_group": "Im-3", "property": "magnetic moments under pressure", "method": {"name": "r²SCAN, from cells of slightly less and more volume with the shape and atoms relaxed, at 0 K", "program": "dft", "known_error": "In our tests of r²SCAN on three strongly magnetic metals, the net moment's fall with pressure was within 12% of the measured one in two of them, but three times too small in YFe₂, and in 29 crystals whose d ln m/d ln V was 1 or more, another meta-GGA found no magnetic order in half, and typically differed by a factor of two in the rest."}, "notes": ["The values leave out spin–orbit coupling."], "caution": "The crystal's structure or ground state is in some doubt; see the notes after the results.", "values": {"log_moment_slope_with_log_volume": 6.79, "hydrostatic_bulk_modulus_GPa": 56.2}, "structure": {"cell": {"a": 9.646}, "sites": [["Y", "24g", 0, 0.1864, 0.3009], ["Ni", "12e", 0.1225, 0, 0.5], ["Au", "2a", 0, 0, 0]], "relaxed_in": "r²SCAN", "starting_structure": "a calculated one from the Alexandria database"}, "ground_state": {"method": "r²SCAN", "program": "dft", "energy_above_hull_meV_per_atom": 30, "magnetic_order": "ferromagnetic", "kind_of_order_is_decided_in_this_method": false}, "notes_on_the_results": {"notes": ["With 2% less and more volume (steps of 0.02 in ln V), and the shape and atoms relaxed, in the same magnetic order, the pressure changes by +1.18 and −1.07 GPa, which is a bulk modulus of 56.2 GPa.", "The integral of the spin density's size, which is 0.17 μB per atom, changes by −16.16% when squeezed and by +10.99% when stretched, so d ln m/d ln V is 6.79. The net moment changes by −0.502 and +0.354 μB per formula unit.", "The remaining notes are on the crystal's structure and ground state.", "The magnetic order is undecided, since the lowest states are too close to rank with confidence. DFT often gives a metal weak moments that the real one lacks, so this one's may not be real."]}, "run_times": {"this_property": ["r²SCAN relaxation in a fixed cell, 3 runs (19 atoms, 6×6×6 k-mesh, spin-polarised): from 46 s (3 steps) to 2.3 min (4 steps) on 16 vCPUs (Intel Xeon), summing to 4.5 min."]}}